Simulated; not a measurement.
{"formula": "SrMg2In", "space_group": "Cmcm", "property": "electric field gradients and quadrupole couplings", "method": {"name": "r²SCAN", "program": "dft", "known_error": "In our tests on 74 crystals, 83 quadrupole couplings of various elements lay typically 10% from the measured ones, and within 25% four times in five, though small ones can be far off."}, "notes": ["The gradients are for atoms at rest. Vzz is the tensor's principal value of largest size. A coupling is the size of eQVzz/h, for the isotope's tabulated quadrupole moment Q (Stone, IAEA, INDC(NDS)-0833, 2021). A site's number counts its element's sites in the structure's order.", "Spin–orbit coupling is left out, which can move the gradients at and beside In. In our tests it moved some heavy elements' by next to nothing, and Bi's in Bi₂Se₃ by over half."], "values": {"sites": {"Sr1": {"Vzz_1e21_V_per_m2": 3.62, "asymmetry": 0.66, "isotope": "87Sr", "quadrupole_coupling_size_MHz": 26.7, "highest_NQR_line_MHz": 4.29}, "Sr2": {"Vzz_1e21_V_per_m2": 2.85, "asymmetry": 0.23, "isotope": "87Sr", "quadrupole_coupling_size_MHz": 21.0, "highest_NQR_line_MHz": 3.49}, "Mg1": {"Vzz_1e21_V_per_m2": -1.45, "asymmetry": 0.77, "isotope": "25Mg", "quadrupole_coupling_size_MHz": 6.99, "highest_NQR_line_MHz": 1.92}, "Mg2": {"Vzz_1e21_V_per_m2": 1.24, "asymmetry": 0.53, "isotope": "25Mg", "quadrupole_coupling_size_MHz": 5.95, "highest_NQR_line_MHz": 1.7}, "Mg3": {"Vzz_1e21_V_per_m2": 0.68, "asymmetry": 0.71, "isotope": "25Mg", "quadrupole_coupling_size_MHz": 3.25, "highest_NQR_line_MHz": 0.901}, "In": {"Vzz_1e21_V_per_m2": 6.05, "asymmetry": 0.54, "Vzz_axis": "towards a neighbouring Mg", "isotope": "115In", "quadrupole_coupling_size_MHz": 113, "highest_NQR_line_MHz": 18.4}}}, "structure": {"cell": {"a": 4.879, "b": 18.621, "c": 10.468}, "sites": [["Sr", "4a", 0, 0, 0], ["Sr", "4c", 0, 0.1923, 0.25], ["Mg", "4c", 0, 0.3883, 0.25], ["Mg", "4c", 0, 0.5505, 0.25], ["Mg", "8f", 0, 0.1977, 0.5947], ["In", "8f", 0, 0.3577, 0.5232]], "relaxed_in": "r²SCAN", "starting_structure": "a calculated one from the Alexandria database"}, "ground_state": {"method": "r²SCAN", "program": "dft", "energy_above_hull_meV_per_atom": 57, "magnetic_order": "none"}, "notes_on_the_results": {"notes": ["By Löwdin's projections, In's p orbital along the axis of Vzz holds 1.06 electrons, and the two across it 1.14 each on average. These counts move charge from anions to cations, so they compare only between sites with like neighbours, and to about 0.03 electron. In our tests an imbalance of under 0.2 electron followed the gradient poorly.", "At Sr1, Sr2, Mg1, Mg2 and Mg3, a coarser mesh of k-points may change the gradient by up to a quarter, or by 0.04 × 10²¹ V/m² where it is small."]}, "run_times": {"this_property": ["r²SCAN single point with electric field gradients, 2 runs (16 atoms): 16 s (240 k-points) and 25 s (450 k-points) on 16 vCPUs (AMD EPYC).", "r²SCAN single point (16 atoms, 240 k-points): 30 s on 16 vCPUs (AMD EPYC).", "Together these used 19 vCPU-minutes."]}}